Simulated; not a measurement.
{"formula": "KVOCl4", "space_group": "C2", "property": "spin–orbit splittings at the band edges", "method": {"name": "r²SCAN with spin–orbit coupling", "program": "dft", "known_error": "In our tests on 11 semiconductors with no atom heavier than tellurium, r²SCAN's split-off energies were typically 5% under the measured ones (in Carrier and Wei, arXiv:cond-mat/0403409), while its gaps are usually too narrow, and its spin splittings have had only one test against measurement (Sakano et al., arXiv:1205.3005)."}, "notes": ["The bands, and so the gap, were made self-consistent with spin–orbit coupling, with no atom moved.", "Coordinates of k are in the reciprocal axes of the conventional cell.", "The remaining notes are on the crystal's structure and ground state.", "The gap of a halide in r²SCAN+rVV10 is typically 25 to 35% too narrow, by our tests."], "caution": "The crystal's structure or ground state is in some doubt; see the notes after the results.", "values": {"r²SCAN_gap_without_the_coupling_eV": 1.5, "r²SCAN_gap_with_the_coupling_eV": 1.49, "valence_top_at": "near k = (0.83, 0.06, 0)", "conduction_bottom_at": "near k = (0.17, 0, 0.04)", "valence_spin_splitting_meV": 3, "valence_spin_splitting_coefficient_α_eV_Å": "under 0.05", "conduction_spin_splitting_meV": 2, "conduction_spin_splitting_coefficient_α_eV_Å": "under 0.05"}, "structure": {"cell": {"a": 11.63, "b": 4.142, "c": 6.897, "beta": 108.37}, "sites": [["K", "2a", 0, 0, 0], ["V", "2b", 0, 0.4063, 0.5], ["O", "2b", 0, 0.026, 0.5], ["Cl", "4c", 0.1393, 0.5072, 0.3409], ["Cl", "4c", 0.147, 0.5054, 0.8042]], "relaxed_in": "r²SCAN+rVV10", "starting_structure": "a calculated one from the Alexandria database"}, "ground_state": {"method": "r²SCAN+rVV10", "program": "dft", "energy_above_hull_meV_per_atom": 0, "magnetic_order": "none"}, "notes_on_the_results": {"notes": ["Without the coupling, neither edge is a threefold level that lies clear of the other bands, so no split-off energy is given.", "Spins at the valence edge: the band's two branches lie 3.3 meV apart. The edge lies 0.127 Å⁻¹ from the zone-boundary point k = (1, 0, 0), where time reversal makes them meet, and 2.0 meV higher than the band there. Near that point they have no splitting that is linear in k, or one with a coefficient under 0.05 eV Å. The fit gives about 0.027, which is too small to be resolved here.", "Spins at the conduction edge: the band's two branches lie 2.2 meV apart. The edge lies 0.114 Å⁻¹ from Γ, where time reversal makes them meet, and under 1 meV lower than the band there. Near Γ they have no splitting that is linear in k, or one with a coefficient under 0.05 eV Å. The fit gives about 0.010, which is too small to be resolved here.", "The remaining notes are on the crystal's structure and ground state.", "The crystal's strongest bonds, judged by their lengths, formed layers before its relaxation, and now form a three-dimensional network."]}, "run_times": {"this_property": ["r²SCAN single point, 2 runs (7 atoms): 12 s (72 k-points) and 27 s (240 k-points) on 4 vCPUs (Intel Xeon).", "r²SCAN single point with band energies, 3 runs (7 atoms, 72 k-points): from 13 s (bands at 15 k-points) to 23 s (bands at 106 k-points) on 4 vCPUs (Intel Xeon), summing to 55 s.", "r²SCAN+SOC single point with band energies (7 atoms, 72 k-points, with a search for the band edges over many further k-points): 22 s on 16 vCPUs (Intel Xeon).", "Together these used 12 vCPU-minutes."]}}